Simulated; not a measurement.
{"formula": "Tl6TeO12", "space_group": "R-3", "property": "band gap", "method": {"name": "HSE06, without phonons or spin–orbit coupling, but for the values that name the coupling", "program": "dft"}, "notes": ["The change that spin–orbit coupling makes to the gap is from HSE06 made self-consistent with it."], "structure": {"cell": {"a": 9.711, "c": 9.519}, "sites": [["Tl", "18f", 0.0445, 0.2581, 0.6509], ["Te", "3a", 0, 0, 0], ["O", "18f", 0.0226, 0.2244, 0.399], ["O", "18f", 0.0387, 0.1833, 0.8885]], "relaxed_in": "r²SCAN", "starting_structure": "a measured one from the Crystallography Open Database"}, "values": {"band_gap_eV": 0.81, "gap_type": "direct", "valence_top_at": "Γ", "conduction_bottom_at": "Γ", "least_direct_gap_eV": 0.81, "band_gap_with_spin_orbit_eV": 0.81, "least_direct_gap_with_spin_orbit_eV": 0.81}, "ground_state": {"method": "r²SCAN", "program": "dft", "energy_above_hull_meV_per_atom": 0, "band_gap_eV": 0.07, "band_gap_with_spin_orbit_eV": 0.08, "magnetic_order": "none"}, "notes_on_the_results": {"notes": ["The coupling changes the ground state's gap, and its direct gaps on average, by so little that the bands are taken not to be inverted by it."], "on_the_method": {"known_error": "In our tests on 27 semiconductors to which it gave under 1 eV, HSE06 missed the measured gap by 0.2 eV on average."}}, "run_times": {"this_property": ["HSE06 single point with band energies, 6 runs (19 atoms): from 22 s (3×3×3 k-mesh, bands at 4 k-points) to 49 s (81 k-points, bands at 4 k-points) on 16 vCPUs (AMD EPYC), summing to 3.7 min.", "HSE06+SOC single point (19 atoms, 54 k-points): 3.0 min on 16 vCPUs (AMD EPYC).", "HSE06+SOC single point with band energies (19 atoms, 54 k-points, bands at 3 k-points): 3.3 min on 32 vCPUs (AMD EPYC).", "Together these used 3.6 vCPU-hours."]}}